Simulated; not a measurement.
{"material": "amorphous Sb₁₀Ge₇Se₈₃", "family": "selector and phase-change alloys", "design": {"base": "Se", "second": "Sb", "second_percent": 10, "third": "Ge", "third_percent": 7, "fourth": null, "fourth_percent": 0}, "nominal_atomic_percent": {"Ge": 7.0, "Sb": 10.0, "Se": 83.0}, "method": "One cell of this glass, which learned potentials quenched from the melt and DFT then relaxed. One cell's values scatter about the glass's. The melts were cooled under a load, which was chosen to bring six trial glasses near their measured densities. So fast a quench leaves more disorder than a real glass has, and the composition may really crystallise or unmix. VASP then calculated the cells in r²SCAN+rVV10 at one k-point, without spin. A cell counts as relaxed if no force is over 0.15 eV/Å. A learned potential proposes how the ions follow a strain or a field, and directions in which it slides are pinned. That can leave one cell's modulus a fifth too high. The moduli are Voigt's averages, an upper bound. Neighbours are counted within 0.4 Å of the sum of their covalent radii but not across four-membered rings, and their means are over the atoms. The mean bond length averages each kind of bond's median. The formation energy is from the elements' crystals and molecules, whose runs had their own cutoff and k-meshes, with no correction. The electrons' responses are plain r²SCAN's. The spectrum is of independent electrons on a finer mesh, with the empty bands raised by HSE06's shift. Tauc's line is fitted where α is 100,000 to 400,000 per cm. The index is at 1550 nm, from that spectrum alone. The index leaves out the defects' absorption, below the Tauc gap or under 0.25 eV in r²SCAN. A nearly gapless cell's index can be a fifth from the others'.", "check_against_measurements": {"summary": "Against measurements on chalcogenide films and glasses, this method's mean error, and its root-mean-square error in a change, were: density 3% low and 4% (32 cases, and 1 with no value); Young's modulus 14% low and 20% (32 cases); index 7% high and 11% (18 cases); dielectric constant κ 4% high and 24% (8 cases, and 2 with no value); Tauc gap 22% low and 29% (27 cases). Over amorphous materials of all sorts, they were 1% high and 2% for 50 bond lengths, and 1% high and 13% for 53 coordination numbers. Between like materials the Tauc gap did no better than predicting no change. There were too few cases to judge dielectric constant κ. No formation energy or thermal conductivity was compared.", "properties": {"density": {"bar": "met", "least_change_taken_as_resolved": "10%"}, "Young's modulus": {"bar": "missed, with an error in a change of 20%, against a bar of 13% and 44% for predicting no change", "least_change_taken_as_resolved": "22%"}, "refractive index": {"bar": "missed, with an error in a change of 11%, against a bar of 3.5% and 22% for predicting no change", "least_change_taken_as_resolved": "13%"}, "mean bond length": {"bar": "missed, with an error in a change of 2.7% among films, against a bar of 2% and 22% for predicting no change", "least_change_taken_as_resolved": "4%"}, "mean coordination number": {"bar": "missed, with an error in a change of 13% (15% among films), against a bar of 10% and 69% for predicting no change", "least_change_taken_as_resolved": "17%"}}, "failed": {"Tauc gap, between like materials": "an error in a change of 29%, against a bar of 9% and 24% for predicting no change"}}, "atoms_in_the_cell": {"Ge": 7, "Sb": 10, "Se": 83}, "density_g_per_cm3": 4.515, "youngs_modulus_gpa": 12.844, "mean_coordination": 2.24, "mean_bond_length_angstrom": 2.439, "formation_energy_ev_per_atom": -0.035, "refractive_index": 2.785, "tauc_gap_ev": 1.388, "bulk_modulus_gpa": 12.203, "shear_modulus_gpa": 4.849, "electronic_dielectric_constant": 7.455, "hse06_gap_between_levels_at_gamma_ev": 1.537, "failures": [], "structure_from_the_learned_potential": {"cubic_cell_side_angstrom": 14.459, "positions_angstrom": {"Ge": [[9.737, 13.18, 9.136], [14.166, 3.722, 0.753], [13.167, 8.473, 10.494], [3.927, 13.263, 0.042], [11.875, 14.285, 10.989], [11.326, 7.913, 7.471], [3.098, 10.128, 3.943]], "Sb": [[8.995, 7.627, 4.639], [13.469, 5.031, 6.233], [6.2, 9.657, 2.926], [2.339, 7.609, 9.879], [2.443, 2.2, 9.031], [12.296, 9.958, 4.598], [4.66, 11.383, 7.101], [11.38, 7.632, 0.999], [7.082, 8.808, 8.3], [4.672, 5.599, 11.982]], "Se": [[4.942, 9.939, 9.28], [3.576, 0.184, 1.971], [4.152, 1.932, 11.006], [4.295, 2.245, 7.161], [3.97, 10.887, 0.083], [7.806, 11.855, 12.056], [9.897, 6.204, 6.672], [1.587, 1.576, 5.596], [10.768, 10.095, 6.708], [3.427, 5.332, 9.465], [14.36, 10.013, 9.072], [6.295, 2.031, 9.974], [5.643, 1.285, 2.264], [1.2, 13.177, 7.718], [8.798, 7.509, 0.593], [4.821, 11.75, 3.697], [8.955, 2.854, 7.873], [0.641, 10.079, 12.603], [0.277, 1.45, 0.969], [8.578, 4.402, 2.087], [7.105, 8.585, 11.879], [6.593, 6.732, 10.514], [3.233, 4.368, 1.871], [5.276, 4.328, 0.715], [4.016, 8.246, 2.794], [1.773, 13.423, 13.415], [6.216, 10.356, 0.388], [11.457, 0.444, 0.018], [9.2, 8.309, 12.822], [0.666, 11.535, 10.778], [11.541, 10.249, 1.173], [12.781, 9.608, 12.576], [7.102, 3.397, 12.228], [3.388, 7.868, 12.212], [10.983, 7.837, 9.82], [2.599, 14.065, 9.401], [11.854, 4.248, 0.377], [12.046, 13.119, 13.053], [8.455, 13.441, 3.427], [9.397, 2.739, 3.47], [5.76, 0.66, 7.959], [11.984, 5.024, 12.614], [2.263, 13.763, 5.733], [8.758, 11.19, 10.055], [6.722, 0.593, 4.164], [0.042, 6.56, 10.811], [4.016, 4.343, 4.116], [11.668, 3.512, 3.467], [13.61, 1.448, 10.79], [8.751, 4.595, 11.143], [14.428, 12.4, 3.078], [1.05, 10.373, 2.691], [10.784, 3.409, 11.443], [2.835, 9.706, 6.249], [5.648, 6.482, 14.391], [8.21, 13.3, 1.149], [0.331, 7.066, 1.859], [7.578, 3.829, 6.125], [13.695, 1.452, 5.586], [6.096, 7.261, 6.429], [6.979, 10.513, 6.28], [0.136, 6.748, 13.892], [11.249, 6.928, 3.483], [9.605, 0.544, 10.646], [5.667, 14.277, 13.223], [1.248, 4.692, 13.668], [9.142, 0.697, 0.005], [1.572, 4.942, 6.776], [13.057, 4.288, 8.7], [0.217, 4.872, 2.794], [12.077, 12.862, 9.091], [7.386, 5.885, 3.492], [12.761, 1.436, 3.368], [13.002, 1.911, 8.55], [5.673, 12.762, 11.453], [8.763, 13.551, 7.003], [5.928, 5.031, 7.287], [13.34, 12.28, 5.173], [2.785, 6.069, 5.083], [13.609, 7.568, 6.956], [1.547, 1.263, 13.338], [9.892, 1.143, 6.632], [10.305, 10.723, 3.115]]}}, "structure_relaxed_by_dft": {"cubic_cell_side_angstrom": 14.495, "positions_angstrom": {"Ge": [[9.696, 13.28, 9.173], [14.137, 3.615, 0.663], [13.286, 8.692, 10.521], [3.779, 13.154, 0.078], [11.829, 14.439, 11.036], [11.538, 8.092, 7.475], [3.265, 10.049, 3.923]], "Sb": [[9.227, 7.831, 4.669], [13.573, 5.127, 6.245], [6.42, 9.786, 2.812], [2.339, 7.656, 9.691], [2.22, 1.986, 8.875], [12.451, 10.081, 4.49], [4.809, 11.333, 7.078], [11.412, 7.728, 0.96], [7.232, 8.764, 8.279], [4.659, 5.605, 11.681]], "Se": [[5.064, 9.891, 9.264], [3.469, 0.027, 2.035], [3.489, 1.955, 11.171], [4.34, 2.174, 7.328], [3.91, 10.767, 0.087], [7.707, 11.872, 12.06], [10.085, 6.388, 6.712], [1.539, 1.586, 5.284], [11.026, 10.272, 6.677], [3.374, 5.315, 9.369], [0.101, 10.24, 9.223], [5.762, 2.293, 10.524], [5.528, 1.184, 2.238], [1.142, 13.156, 7.39], [8.822, 7.638, 0.611], [4.899, 11.751, 3.65], [9.33, 2.978, 7.541], [0.804, 10.094, 12.76], [0.19, 1.343, 1.041], [8.859, 4.683, 2.074], [7.233, 8.535, 11.766], [6.822, 6.619, 10.401], [3.391, 4.131, 1.664], [5.716, 4.812, 1.045], [4.332, 8.217, 2.83], [1.564, 13.329, 13.588], [6.198, 10.366, 0.244], [11.493, 0.369, 0.089], [9.274, 8.32, 12.811], [0.867, 11.657, 11.028], [11.615, 10.357, 1.114], [12.972, 9.663, 12.689], [6.602, 2.99, 13.932], [3.465, 7.838, 12.053], [11.091, 8.161, 9.805], [2.459, 13.92, 9.219], [11.835, 4.244, 0.492], [12.106, 13.192, 13.035], [8.376, 13.339, 3.332], [9.454, 2.831, 3.348], [5.834, 0.953, 8.639], [11.602, 5.1, 12.781], [2.297, 13.799, 5.492], [8.712, 11.279, 10.072], [6.739, 0.542, 4.072], [0.056, 6.72, 10.705], [4.008, 4.115, 3.909], [11.82, 3.408, 3.426], [13.405, 1.718, 10.874], [7.823, 4.284, 12.407], [0.243, 12.298, 2.812], [1.182, 10.168, 2.684], [10.048, 3.559, 11.983], [2.986, 9.634, 6.225], [5.66, 6.698, 14.304], [8.132, 13.286, 1.045], [0.779, 6.849, 1.734], [7.587, 3.772, 6.051], [13.762, 1.438, 5.704], [6.218, 7.258, 6.421], [7.113, 10.498, 6.257], [0.15, 6.651, 13.968], [11.411, 7.044, 3.455], [9.539, 0.58, 10.707], [5.418, 14.239, 13.218], [1.04, 4.52, 13.444], [9.181, 0.654, 0.02], [1.701, 4.98, 6.604], [13.272, 4.48, 8.76], [0.333, 4.689, 2.701], [12.068, 13.021, 9.14], [7.632, 6.13, 3.483], [12.628, 1.216, 3.588], [12.646, 2.167, 8.649], [5.517, 12.694, 11.472], [8.681, 13.634, 7.054], [6.007, 5.003, 7.237], [13.561, 12.425, 4.866], [2.967, 6.017, 4.905], [13.802, 7.666, 6.92], [1.484, 1.163, 13.506], [9.935, 1.068, 6.399], [10.385, 10.799, 3.062]]}}, "run_times": ["melt and quench on a learned NEP in LAMMPS, and an anneal on PET-MAD-S 1.6, 6 runs (100 atoms): 1,189 to 1,244 s each on 4 vCPUs (AMD EPYC).", "r²SCAN+rVV10 relaxation in VASP, 6 runs (100 atoms): 916 to 5,531 s each on 16 vCPUs (AMD EPYC).", "r²SCAN response to a field in VASP, with no result, 3 runs: 84 to 139 s each on 16 vCPUs (AMD EPYC, Intel Xeon).", "r²SCAN+rVV10 elastic constants in VASP, 6 runs (100 atoms): 688 to 1,558 s each on 16 vCPUs (AMD EPYC, Intel Xeon).", "HSE06 levels in VASP, 4 runs (100 atoms): 169 to 1,362 s each on 16 vCPUs (AMD EPYC, Intel Xeon).", "r²SCAN optical spectrum in VASP, 4 runs (100 atoms): 477 to 900 s each on 16 vCPUs (AMD EPYC).", "r²SCAN response to a field in VASP (100 atoms): 1,349 s on 16 vCPUs (Intel Xeon).", "r²SCAN+rVV10 force constants in VASP (100 atoms): 732 s on 16 vCPUs (AMD EPYC)."]}